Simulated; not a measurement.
{"formula": "VPtGe", "space_group": "P2_1/m", "property": "plasma frequency and Fermi velocity", "method": {"name": "r²SCAN", "program": "The DFT code and BoltzTraP2 26.3.1", "known_error": "In our tests on 28 metals, its plasma frequencies missed the measured ones by 13% in the median and were mostly too high, most of all in the magnets Fe and FeSn, at 1.7 and 2.6 times the measured."}, "notes": ["BoltzTraP2 interpolated the bands from 630 irreducible k-points. The sums over the Fermi surface are at 300 K, without spin–orbit coupling. The plasma frequency is Drude's, unscreened. All electrons are taken to have one mean free path λ, which isn't calculated. Correlations that make electrons heavier are left out.", "These are the figures of the magnetic order that is given, and can change much with that order."], "caution": "The crystal's structure or ground state is in some doubt; see the notes after the results.", "values": {"plasma_frequency_eV": 3.16, "rms_fermi_velocity_1e5_m_per_s": 3.78, "resistivity_times_mean_free_path_1e-16_ohm_m2": 22.3, "lowest_plasma_frequency_eV": 1.9, "highest_plasma_frequency_eV": 3.89, "resistivity_times_mean_free_path_along_best_axis_1e-16_ohm_m2": 16.5, "resistivity_times_mean_free_path_along_worst_axis_1e-16_ohm_m2": 38.5}, "structure": {"cell": {"a": 3.985, "b": 3.52, "c": 6.422, "beta": 100.19}, "sites": [["V", "2e", 0.245, 0.25, 0.4966], ["Pt", "2e", 0.8163, 0.25, 0.8329], ["Ge", "2e", 0.6682, 0.25, 0.1948]], "relaxed_in": "r²SCAN", "starting_structure": "a calculated one from the Alexandria database"}, "ground_state": {"method": "r²SCAN", "program": "dft", "energy_above_hull_meV_per_atom": 67, "magnetic_order": "antiferromagnetic"}, "notes_on_the_results": {"notes": ["The plasma frequency is 3.89 eV along a, 3.34 along b and 1.90 normal to the ab plane, with a root mean square of 3.16. On their own k-mesh, these sums have 0.40 states per eV and atom at the Fermi level.", "The resistivity times λ is 16.5 × 10⁻¹⁶ Ω m² at 2° from a, 20.7 along b and 38.5 at 2° from the normal to the ab plane, with a harmonic mean of 22.3.", "The remaining notes are on the crystal's structure and ground state.", "The crystal lies 67 meV per atom above another structure of this formula, one built by analogy with a form of NbPtGe, in space group Pnma.", "Only some starts reach its moments, and DFT often gives such a metal moments that the real one lacks, so this one's may not be real."]}, "run_times": {"this_property": ["r²SCAN single point with band energies, 3 runs (6 atoms, 960 k-points, spin-polarised): from 24 s (bands at 240 k-points) to 35 s (bands at 320 k-points) on 16 vCPUs (AMD EPYC), summing to 85 s.", "BoltzTraP2, band interpolation and Boltzmann transport, 2 runs (6 atoms): 6 s (6 bands, 240 irreducible k-points) and 8 s (8 bands, 630 irreducible k-points) on 4 vCPUs (AMD EPYC).", "Together these used 24 vCPU-minutes."]}}